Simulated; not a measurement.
{"formula": "C14H8CuF4O5", "space_group": "P-1", "property": "orbital make-up of the electronic states", "method": {"name": "r²SCAN+rVV10, with Löwdin's projections of the states", "program": "our DFT code", "known_error": "In our tests on 61 crystals, our DFT code and VASP agreed within 0.05 eV on a centre and 1 point on a share nine times in ten, but another choice of orbitals often changes a share by 10 to 60% of itself, and typically moves a centre by 0.1 eV, or by 0.3 for an early metal's d and 0.7 for a metal's p."}, "notes": ["Our DFT code projects the states on free atoms' orbitals, made orthogonal by Löwdin's method, and our own script averages over energy, so counts and shares are approximate.", "A shell's centre is the mean energy of the middle 80% of its filled states, over all its element's atoms, and its marks are the means around their 10% and 90% points. Its count includes its share of the bonds, so a formally empty shell has one too.", "What a shell has below the lowest energy that is counted, as in the 2s bands of N, O and F, is left out, so its count can be short.", "Energies are from the valence-band top, and states are counted down to −12 eV. A shell may have gaps between its marks, so its centre is a mean and needn't be a level. Weight in a distant band can pull a mark far out, and the centre too.", "The shares of the highest filled and the lowest empty state are means over any states that are degenerate with them. Those within 0.3 eV can differ, since a flatter band nearby can outweigh that state.", "The rest of the states lies in shells that aren't named, such as most elements' outer s, or in no orbital, as between the atoms. Most metals' empty p shells aren't projected on, so their neighbours' counts and shares take in part of that weight.", "The remaining notes are on the crystal's structure and ground state.", "r²SCAN binds monovalent Cu in oxides too weakly against divalent Cu and the metal, by about 0.1 eV for each Cu atom in our test against measurement. So it makes Cu₂O unstable against CuO and Cu, though the real one is stable.", "Without a U, the gap in r²SCAN+rVV10 of a compound with moments on an open d shell can be several times too narrow.", "r²SCAN+rVV10 can choose the wrong magnetic order, or give one to a crystal that really has none."], "structure": {"cell": {"a": 7.239, "b": 9.514, "c": 9.935, "alpha": 84.28, "beta": 83.71, "gamma": 87.06}, "sites": [["Cu", "2i", 0.154, 0.4485, 0.0345], ["H", "2i", 0.1074, 0.9382, 0.6056], ["H", "2i", 0.2025, 0.1704, 0.355], ["H", "2i", 0.3019, 0.4876, 0.3099], ["H", "2i", 0.4467, 0.0761, 0.1859], ["H", "2i", 0.485, 0.301, 0.0315], ["H", "2i", 0.4915, 0.7026, 0.2602], ["H", "2i", 0.4776, 0.1426, 0.5558], ["H", "2i", 0.4856, 0.5803, 0.8808], ["C", "2i", 0.0004, 0.9744, 0.6803], ["C", "2i", 0.0365, 0.0819, 0.7564], ["C", "2i", 0.0645, 0.7326, 0.0827], ["C", "2i", 0.0972, 0.8609, 0.1499], ["C", "2i", 0.1738, 0.0836, 0.2986], ["C", "2i", 0.1587, 0.5686, 0.7634], ["C", "2i", 0.2353, 0.5242, 0.5179], ["C", "2i", 0.2484, 0.6079, 0.6229], ["C", "2i", 0.2695, 0.9225, 0.1345], ["C", "2i", 0.3106, 0.0327, 0.2044], ["C", "2i", 0.3189, 0.5563, 0.3876], ["C", "2i", 0.3547, 0.7262, 0.5917], ["C", "2i", 0.4221, 0.6771, 0.3612], ["C", "2i", 0.4411, 0.7638, 0.4633], ["O", "2i", 0.0126, 0.405, 0.2138], ["O", "2i", 0.0875, 0.2736, 0.9666], ["O", "2i", 0.1937, 0.6376, 0.0844], ["O", "2i", 0.2644, 0.5101, 0.848], ["O", "2i", 0.4183, 0.363, 0.093], ["F", "2i", 0.1394, 0.4058, 0.5472], ["F", "2i", 0.2054, 0.137, 0.7351], ["F", "2i", 0.3728, 0.8073, 0.6932], ["F", "2i", 0.4047, 0.8723, 0.0447]], "relaxed_in": "r²SCAN+rVV10", "starting_structure": "a measured one from the Crystallography Open Database"}, "values": {"filled_shells": {"Cu 3d": {"electrons_per_atom": 9.2, "centre_eV": -2.06, "lower_mark_eV": -4.6, "upper_mark_eV": -0.5}, "H 1s": {"electrons_per_atom": 0.6, "centre_eV": -6.05, "lower_mark_eV": -9.8, "upper_mark_eV": -3.5}, "C 2p": {"electrons_per_atom": 2.6, "centre_eV": -5.16, "lower_mark_eV": -9.9, "upper_mark_eV": -0.7}, "O 2p": {"electrons_per_atom": 4.8, "centre_eV": -4.31, "lower_mark_eV": -8.1, "upper_mark_eV": -1.3}, "F 2p": {"electrons_per_atom": 5.3, "centre_eV": -5.95, "lower_mark_eV": -9.3, "upper_mark_eV": -3.2}}, "shares_within_0.3_eV_of_the_valence_band_top_percent": {"Cu 3d": 46, "O 2p": 33, "C 2p": 16, "F 2p": 1, "the rest": 3}, "shares_within_0.3_eV_of_the_conduction_band_bottom_percent": {"Cu 3d": 61, "O 2p": 28, "C 2p": 5, "the rest": 5}, "shares_of_the_highest_filled_state_percent": {"Cu 3d": 63, "O 2p": 22, "C 2p": 11, "F 2p": 1, "the rest": 4}, "shares_of_the_lowest_empty_state_percent": {"Cu 3d": 61, "O 2p": 28, "C 2p": 5, "the rest": 5}}, "ground_state": {"method": "r²SCAN+rVV10", "program": "our DFT code", "energy_above_hull_meV_per_atom": 263, "magnetic_order": "antiferromagnetic"}, "notes_on_the_results": {"notes": ["The remaining notes are on the crystal's structure and ground state.", "Its volume ends 6% smaller than in the measured structure from which it began. The calculation leaves out thermal and zero-point expansion."]}, "run_times": {"this_property": ["Our DFT code, r²SCAN+rVV10 single point with density of states (64 atoms, 36 k-points, 288-point k-mesh for the density of states, spin-polarised): 19 min on 16 vCPUs (Intel Xeon)."]}}